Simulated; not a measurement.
{"formula": "Ti4MnIn3", "space_group": "P4/mmm", "property": "orbital make-up of the electronic states", "method": {"name": "r²SCAN, with Löwdin's projections of the states", "program": "our DFT code", "known_error": "In our tests on 61 crystals, our DFT code and VASP agreed within 0.05 eV on a centre and 1 point on a share nine times in ten, but another choice of orbitals often changes a share by 10 to 60% of itself, and typically moves a centre by 0.1 eV, or by 0.3 for an early metal's d and 0.7 for a metal's p."}, "notes": ["Our DFT code projects the states on free atoms' orbitals, made orthogonal by Löwdin's method, and our own script averages over energy, so counts and shares are approximate.", "A shell's centre is the mean energy of the middle 80% of its filled states, over all its element's atoms, and its marks are the means around their 10% and 90% points. Its count includes its share of the bonds, so a formally empty shell has one too.", "Energies are from the Fermi level, and states are counted down to −12 eV, or −17 for Ti 3d, In 5s and In 5p. A shell may have gaps between its marks, so its centre is a mean and needn't be a level. Weight in a distant band can pull a mark far out, and the centre too.", "Densities of states are of both spins, and are converged to about 5%, except beside narrow peaks and in dips. Those at the Fermi level are averaged over about 0.1 eV, so beside a steep edge they take in its tail.", "The rest of the states lies in shells that aren't named, such as most elements' outer s, or in no orbital, as between the atoms. Most metals' empty p shells aren't projected on, so their neighbours' counts and shares take in part of that weight.", "These states are calculated without spin–orbit coupling, which would split In 5p.", "The remaining notes are on the crystal's structure and ground state.", "r²SCAN can give a metal moments that are too large, or that the real one lacks, and can choose the wrong order."], "structure": {"cell": {"a": 3.017, "c": 15.477}, "sites": [["Ti", "2g", 0, 0, 0.0907], ["Ti", "2g", 0, 0, 0.3635], ["Mn", "1c", 0.5, 0.5, 0], ["In", "1d", 0.5, 0.5, 0.5], ["In", "2h", 0.5, 0.5, 0.2303]], "relaxed_in": "r²SCAN", "starting_structure": "a calculated one from the Alexandria database"}, "values": {"filled_shells": {"Ti 3d": {"electrons_per_atom": 2.9, "centre_eV": -1.57, "lower_mark_eV": -3.8, "upper_mark_eV": -0.3}, "Mn 3d": {"electrons_per_atom": 6.0, "centre_eV": -1.88, "lower_mark_eV": -3.0, "upper_mark_eV": -0.8}, "In 5s": {"electrons_per_atom": 1.1, "centre_eV": -6.3, "lower_mark_eV": -8.9, "upper_mark_eV": -2.9}, "In 5p": {"electrons_per_atom": 2.5, "centre_eV": -3.11, "lower_mark_eV": -7.1, "upper_mark_eV": -0.9}}, "states_at_the_fermi_level_per_eV_per_atom": 0.6, "mean_states_per_eV_per_atom_in_ranges_from_the_fermi_level": {"−1.5 to 0 eV": 0.81, "−0.3 to 0 eV": 0.64, "0 to 0.3 eV": 0.6, "0 to 1.5 eV": 1.03}, "shares_at_the_fermi_level_percent": {"Ti 3d": 78, "In 5p": 9, "Mn 3d": 8, "the rest": 5}, "states_at_the_fermi_level_per_eV_per_atom_of_its_element": {"Ti 3d": 0.95, "Mn 3d": 0.37, "In 5s": 0.007, "In 5p": 0.14}}, "ground_state": {"method": "r²SCAN", "program": "our DFT code", "energy_above_hull_meV_per_atom": 49, "magnetic_order": "antiferromagnetic"}, "notes_on_the_results": {"notes": ["Within 1.5 eV of the Fermi level the density of states, per eV and atom and averaged over about 0.1 eV, is highest (1.64) at the upper end of that range. Within 1.5 eV of the Fermi level it is lowest (0.55) at −0.90 eV."]}, "run_times": {"this_property": ["Our DFT code, r²SCAN single point with density of states (16 atoms, 432 k-points, 1,452-point k-mesh for the density of states, spin-polarised): 78 s on 16 vCPUs (AMD EPYC)."]}}